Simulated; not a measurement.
{"material": "amorphous Sn₆₁Zn₂₀Hf₁₉ oxide", "nominal_atomic_percent": {"Hf": 6.79, "O": 64.29, "Sn": 21.79, "Zn": 7.14}, "how_its_cells_were_made": "The learned potential PET-MAD-S 1.6 cooled 6 melts of about 101 atoms (starting temperature 3200 to 3900 K) at 71 to 220 K/ps, with its pressure corrected to DFT's, to 45% of their starting temperature, and then to 300 K in a few ps. VASP, in r²SCAN+rVV10 without spin, then relaxed each glass's atoms and volume at 0 K. Springs kept the hot anions from pairing. So fast a quench leaves more disorder than a real glass has, and the composition may really crystallise or unmix.", "cell": "Number 5 of 6. One cell's values scatter about the glass's.", "atoms_in_the_cell": {"Hf": 7, "O": 65, "Sn": 22, "Zn": 7}, "structure": {"method": "A learned potential's quench, last relaxed in r²SCAN+rVV10 by our DFT code.", "cubic_cell_side_angstrom": 10.652, "positions_angstrom": {"Hf": [[9.55, 8.92, 3.72], [3.06, 1.64, 4.53], [5.95, 9.76, 4.12], [4.6, 6.94, 4.14], [6.89, 7.57, 1.22], [6.2, 0.31, 9.91], [1.44, 7.81, 1.21]], "O": [[1.91, 1.69, 0.91], [6.45, 7.84, 5.0], [0.79, 6.52, 2.82], [6.41, 1.07, 3.99], [10.5, 2.77, 5.73], [4.73, 3.91, 0.97], [3.76, 5.25, 3.27], [7.57, 5.17, 9.22], [4.51, 5.11, 8.63], [3.87, 10.48, 3.73], [10.61, 6.29, 0.41], [7.02, 7.32, 7.79], [4.27, 7.87, 8.23], [6.91, 2.9, 1.77], [9.12, 7.59, 5.29], [9.31, 10.45, 4.97], [1.27, 1.26, 3.72], [7.52, 2.38, 9.56], [1.71, 8.02, 7.35], [2.35, 6.55, 10.31], [7.86, 5.6, 1.17], [4.07, 2.5, 3.01], [9.0, 4.97, 3.79], [4.53, 1.83, 9.74], [1.97, 5.24, 7.83], [10.15, 6.18, 8.26], [5.02, 5.96, 6.16], [0.47, 5.38, 5.62], [9.1, 2.33, 3.51], [2.45, 2.48, 7.8], [0.42, 8.93, 10.17], [6.59, 3.48, 4.65], [7.8, 0.34, 0.59], [2.92, 8.03, 3.07], [0.82, 4.04, 2.71], [9.74, 8.66, 7.64], [10.61, 8.92, 1.99], [5.15, 0.49, 1.22], [10.5, 0.59, 7.44], [7.9, 10.64, 8.57], [9.82, 0.58, 1.98], [9.68, 3.61, 0.91], [0.63, 8.55, 4.89], [5.16, 10.33, 8.23], [7.98, 5.14, 6.16], [2.49, 3.58, 5.18], [6.66, 10.22, 6.05], [8.44, 7.36, 2.8], [2.22, 0.14, 8.97], [5.48, 8.32, 2.68], [5.89, 3.32, 7.31], [4.39, 1.45, 6.06], [8.18, 2.09, 6.56], [7.69, 9.77, 2.97], [2.93, 8.98, 0.58], [6.18, 5.81, 3.33], [5.2, 6.64, 0.45], [8.46, 8.21, 0.07], [2.17, 0.1, 5.89], [2.18, 3.93, 10.23], [4.34, 8.72, 5.52], [6.03, 9.06, 10.55], [10.3, 1.02, 10.0], [2.75, 6.68, 5.25], [0.03, 3.33, 8.62]], "Sn": [[9.82, 5.43, 2.02], [3.34, 6.5, 7.2], [7.77, 3.91, 0.13], [3.88, 5.3, 10.52], [1.19, 3.73, 6.76], [0.22, 2.22, 2.29], [0.77, 9.6, 8.32], [5.77, 8.72, 7.14], [2.5, 9.1, 4.75], [7.81, 1.14, 2.48], [6.29, 1.87, 5.93], [6.45, 5.27, 7.55], [1.45, 1.97, 9.56], [3.93, 2.01, 1.0], [9.05, 1.65, 8.46], [8.74, 3.49, 5.11], [1.84, 5.23, 4.02], [5.52, 3.95, 2.97], [0.77, 5.29, 9.54], [0.01, 7.17, 6.5], [7.76, 6.39, 4.51], [9.55, 9.93, 0.41]], "Zn": [[4.07, 9.59, 1.92], [8.62, 7.21, 9.03], [4.3, 8.32, 10.09], [0.19, 0.82, 5.44], [3.48, 0.45, 7.52], [8.6, 9.98, 6.72], [4.27, 3.1, 8.27]]}}, "density": {"method": "The volume that VASP's r²SCAN+rVV10 gave after the learned potential's quench.", "known_error": "It was 4% from the measured density (root mean square) in 45 oxide glasses and dense films.", "g_per_cm3": 7.36}, "thermal_conductivity": {"method": "Calculated by the harmonic theory of Allen and Feldman, in r²SCAN+rVV10 without spin, by our plane-wave PAW DFT code. That relaxed the cell's atoms again at its volume, to 0.003 eV/Å, and found its force constants by perturbation theory, at 500 eV and Γ. They were interpolated to 4×4×4 wavevectors, with the long-ranged forces of the Born charges. A mode's diffusivity sums its couplings to the others by the heat flux, and we gave that sum's delta function a Gaussian's standard deviation of 1.1 meV, which is four spacings of the lower half of the modes. The modes have Bose–Einstein statistics, and the structure is frozen at every temperature. Anharmonicity, the long free paths of sound waves, any electrons' heat and a film's interfaces are left out.", "known_error": "It usually reads low, and it failed its check on films. For about 55 bulk oxide glasses at room temperature, it gave a median 0.8 of the measured value, and 0.65 to 1.1 for eight in ten. About a quarter of those were measured as diffusivities, which we multiplied by our own heat capacities. For 19 oxide and nitride films the median was 0.8 too, but that range was 0.5 to 1.6, and it predicted the changes between one laboratory's films no better than assuming none. In–Zn and In–Ga–Zn oxides read 0.45 to 0.75, and no oxide of Hf or Zr could be checked. Other temperatures are nearly unchecked, and the cold values can be much lower still, as Si₃N₄'s was at 100 K.", "at_300_k_w_per_m_k": 0.878, "along_x_y_and_z_at_300_k_w_per_m_k": [0.888, 0.895, 0.852], "by_temperature_w_per_m_k": {"100 K": 0.451, "150 K": 0.615, "200 K": 0.734, "250 K": 0.818, "300 K": 0.878, "400 K": 0.952, "500 K": 0.992, "600 K": 1.02}}, "dielectric_response": {"method": "Perturbation theory in r²SCAN+rVV10 by our DFT code, on a shifted 2×2×2 mesh, with the ions' part from the harmonic modes at Γ. One soft mode can dominate that part in a cell.", "known_error": "These weren't themselves checked against measurements. In 356 oxide cells both constants were a median 2% above those of a method in VASP, whose static constant erred by about 25% against measured oxides. That one was 1.6 to 1.8 times too high for five of nine films with much La or Zr, and only 0.4 to 0.6 of the four highest measured constants, those of Nb₂O₅, SrTa₂O₆, LaLuO₃ and a bismuth borate.", "electronic_dielectric_constant": 4.48, "static_dielectric_constant": 17.2, "mean_born_charges_e": {"Hf": 5.0, "O": -2.2, "Sn": 4.18, "Zn": 2.27}}, "notes_on_the_results": {"remarks": ["1 of the 6 melts showed Bragg peaks at first, and ended amorphous only when cooled again, faster."]}, "run_times": ["r²SCAN+rVV10 relaxation, perturbation theory with a field and Allen–Feldman sums in our DFT code (101 atoms): 728 s on 16 vCPUs (AMD EPYC)."]}